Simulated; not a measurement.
{"formula": "K2AlBr5", "space_group": "I4mm", "property": "band gap", "method": {"name": "HSE06, without phonons or spin–orbit coupling, but for the values that name the coupling", "program": "dft"}, "values": {"band_gap_eV": 4.49, "gap_type": "direct", "valence_top_at": "Γ", "conduction_bottom_at": "Γ", "least_direct_gap_eV": 4.49, "band_gap_with_spin_orbit_eV": 4.43}, "structure": {"cell": {"a": 7.617, "c": 9.231}, "sites": [["K", "4b", 0, 0.5, 0], ["Al", "2a", 0, 0, 0.2043], ["Br", "2a", 0, 0, 0.955], ["Br", "8c", 0.2234, 0.2234, 0.2579]], "relaxed_in": "r²SCAN+rVV10", "starting_structure": "a calculated one from the Alexandria database"}, "ground_state": {"method": "r²SCAN+rVV10", "program": "dft", "energy_above_hull_meV_per_atom": 75, "band_gap_eV": 3.82, "magnetic_order": "none"}, "notes_on_the_results": {"notes": ["The gap with spin–orbit coupling is HSE06's, less the 0.06 eV that the coupling takes from the gap in r²SCAN on this structure."], "on_the_method": {"known_error": "In our tests on ten ionic halides to which it gave 4 to 6 eV, HSE06 was 1.1 to 2.6 eV narrower than the measured band gap."}}, "run_times": {"this_property": ["HSE06 single point with band energies (8 atoms, 3×3×3 k-mesh, bands at 4 k-points): 12 s on 16 vCPUs (Intel Xeon).", "r²SCAN single point, 2 runs (8 atoms): 6 s (45 k-points) and 9 s (144 k-points) on 4 vCPUs (Intel Xeon).", "r²SCAN single point with band energies, 2 runs (8 atoms, 45 k-points): 5 s (bands at 3 k-points) and 14 s (bands at 37 k-points) on 4 vCPUs (Intel Xeon).", "r²SCAN+SOC single point with band energies (8 atoms, 45 k-points, with a search for the band edges over many further k-points): 20 s on 16 vCPUs (Intel Xeon).", "Together these used 11 vCPU-minutes.", "Of these, the runs added for a study of the band edges with spin–orbit coupling (methods run: r²SCAN, r²SCAN+SOC) used 7.6 vCPU-minutes.", "A calculation may also rest on runs that weren't added for it."]}}